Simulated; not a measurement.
{"formula": "TlBi3F10", "space_group": "Fm-3m", "property": "lattice thermal conductivity", "of": {"temperature_K": 300}, "method": {"name": "the phonons' Boltzmann equation with three-phonon, four-phonon and isotope scattering, and wave-like tunnelling between branches, on forces from r²SCAN", "program": "The DFT code, phono3py 4.13 and FourPhonon 1.3, with our own scripts for the force constants", "known_error": "In our tests near 300 K, some in PBEsol, crystals that were too anharmonic for this method or had imaginary modes came out at 0.3 to 4 times the measured value."}, "notes": ["The crystal is taken as perfectly ordered, and any mixing of its elements on one kind of site, as in a solid solution, would usually lower the conductivity, and greatly if their masses differ widely.", "Wavevectors q are in the reciprocal axes of the conventional cell.", "The vibrations are calculated without spin–orbit coupling, which can shift them with such heavy atoms.", "The remaining notes are on the crystal's structure and ground state.", "Without spin–orbit coupling, the gap in r²SCAN of a compound of Pb, Bi or Po can be far wider than the real one, as it is in PbTe and Bi₂Te₃.", "With spin–orbit coupling a gap in r²SCAN is usually too narrow, so it needn't be nearer the real one than the gap without."], "caution": "Some of these results are doubtful; see the notes after them.", "structure": {"cell": {"a": 12.036}, "sites": [["Tl", "8c", 0.25, 0.25, 0.25], ["Bi", "24e", 0.2588, 0, 0], ["F", "32f", 0.3862, 0.3862, 0.3862], ["F", "48h", 0, 0.1639, 0.1639]], "relaxed_in": "r²SCAN", "starting_structure": "a calculated one from the Materials Project"}, "values": {"conductivity_W_per_m_K": null}, "ground_state": {"method": "r²SCAN", "program": "dft", "energy_above_hull_meV_per_atom": 0, "magnetic_order": "none"}, "notes_on_the_results": {"notes": ["The conductivity isn't settled, since at 300 K the calculated widths of its phonons are on average 9.6% of their frequencies, and we trust this perturbation theory only up to 8%. The fitted force constants give no imaginary phonon.", "The solution itself came to 1.08 W/(m K), as a mean over directions. That and the figures below may be far off, and count as no values. In our tests, crystals that were too anharmonic mostly came out at 0.4 to 0.9 times their measured conductivities, but CuI at 4 times. The force constants were fitted to the forces in 28 randomly displaced supercells, with Born charges found by perturbation theory with r²SCAN.", "The heat capacity is 2.45 MJ/(m³ K). In displacements as large as classical thermal motion's, the cubic forces are 21% of the harmonic ones. The strongest bonds set that figure, which says little of a loosely held atom. Over all the modes, most of which carry little heat, the phonons' widths are on average 9.6% of their frequencies. Four-phonon collisions make 15% of the scattering of those that carry the heat.", "Half of the heat is carried by phonons below 50 cm⁻¹, and nine tenths below 183, in a spectrum that reaches 485 and whose widest gap runs from 353 to 430. Half is carried by free paths of over 2.6 nm, in modes that hold 2.4% of the heat capacity. Half is carried by phonons that are faster than 1.5 km/s, and half by those that live longer than 1.8 ps. These medians follow whichever modes still carry the heat, so more scattering can raise them.", "By frequency, in steps of 25 cm⁻¹ from zero, the shares of the heat are 33, 21, 14, 9, 6, 4, 3, 3 and 5%, with 3% above 225. By branch, counted from the lowest at each wavevector, the first 6 carry 20, 18, 0, 0, 3 and 0%, and the other 78 together 58%.", "These are the 8 modes with the largest shares of the heat on this mesh of 125 wavevectors, each with its number of equivalent wavevectors, its frequency, speed and lifetime, and their joint share: branch 1 at q = (1/5, 1/5, 1/5), ×8, 17 cm⁻¹, 1.6 km/s, 19 ps, 10.3%; branch 2 at q = (1/5, 1/5, 1/5), ×8, 17 cm⁻¹, 1.6 km/s, 19 ps, 10.3%; branch 1 at q = (2/5, 0, 0), ×6, 22 cm⁻¹, 1.6 km/s, 12 ps, 4.8%; branch 2 at q = (2/5, 0, 0), ×6, 22 cm⁻¹, 1.6 km/s, 12 ps, 4.8%; branch 8 at q = (3/5, 3/5, 1/5), ×24, 50 cm⁻¹, 1.9 km/s, 1.8 ps, 2.6%; branch 5 at q = (1/5, 1/5, 1/5), ×8, 35 cm⁻¹, 2.2 km/s, 2.4 ps, 2.6%; branch 1 at q = (2/5, 2/5, 0), ×12, 25 cm⁻¹, 1.1 km/s, 8.0 ps, 2.5%; branch 8 at q = (4/5, 2/5, 0), ×24, 50 cm⁻¹, 1.6 km/s, 2.6 ps, 2.5%. The modes nearest Γ also stand for the longer waves that the mesh misses, so their shares, and those of the lowest frequencies, depend on the mesh. The four-phonon rates are sampled at random, so the lifetime and share of a mode that is scattered mostly that way can be far off.", "It would be 10% higher without four-phonon scattering, the same with one isotope of each element, and the same by relaxation times, which treat every collision as resisting the flow. Tunnelling between modes gives 53% of it, or 0.57 W/(m K), which is left out of the shares of the heat above. Our own correction for the longest sound waves, which phono3py's mesh samples poorly, gives 7% of the conductivity. In grains of 100 nm, whose walls scatter every phonon, it is 1.03 W/(m K), or 95% as much. That includes 0.57 W/(m K) of tunnelling, which was calculated again with the walls' scattering added to the modes' widths. Of the heat in those grains, tunnelling aside, half is carried below 54 cm⁻¹ and nine tenths below 189, and the lowest three branches carry 33%. Tunnelling isn't calculated again for the mean values without four-phonon scattering and with one isotope of each element, but is held at 0.57 W/(m K).", "By the fitted force constants, the lowest optical mode at Γ is 33 cm⁻¹, with 96% of its kinetic energy on Tl; and the lowest mode of the waves that double the cell, at L, is 31 cm⁻¹, moving the atoms mostly across the wavevector, with 80% of its kinetic energy on Tl and 16% on Bi. Under 40 cm⁻¹ the fit can be off by tens of cm⁻¹, and can hide a weak instability. A mode can be low because its atoms are heavy, so these shares needn't show which atom is held most loosely.", "At 300 K its phonons are strongly damped. Heat then also shifts their frequencies, which is left out, and can change the value by a third or more.", "A separate calculation of its harmonic spectrum, by frozen waves, found no imaginary mode at its own wavevectors."]}, "run_times": {"this_property": ["Drawing of randomly displaced supercells: 2 s on 4 vCPUs (AMD EPYC).", "r²SCAN single point, 30 runs: from 12 s (112 atoms, 2 k-points) to 49 s (112 atoms, 2×2×2 k-mesh) on 16 vCPUs (Intel Xeon), summing to 12 min.", "r²SCAN single point, 2 runs (84 atoms, 2 k-points): 19 s each on 4 vCPUs (AMD EPYC).", "r²SCAN DFPT permittivity and Born charges with their ground state (28 atoms, 3×3×3 k-mesh, further k-points of its own for the field's response): 13 s on 16 vCPUs (Intel Xeon).", "phono3py and FourPhonon, phonon Boltzmann transport with three-phonon scattering and randomly sampled four-phonon processes, after a fit of force constants to given forces (28 atoms, 125 three-phonon q-points): 79 s on 16 vCPUs (AMD EPYC).", "Together these used 3.7 vCPU-hours."]}}